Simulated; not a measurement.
{"formula": "ScHfZnGa", "space_group": "P4mm", "property": "Bader charges", "method": {"name": "r²SCAN, with Bader's analysis of the density", "program": "our DFT code", "known_error": "In our tests on over 100 crystals, our DFT code's and VASP's mean charges of an element differed by 0.01 e in the median, and by about 0.3 e at most, in perchlorates, where our DFT code's match a calculation with all the electrons."}, "notes": ["A Bader charge is not an oxidation state: in a salt it's usually smaller, and in an alloy it also counts how the atoms share the space.", "Our own script averages the atoms' charges, and gives any maximum of the density on a bond between two like atoms of a non-metal or metalloid to those atoms.", "Electrons between the atoms, as in an electride, count as an atom's unless the density has a maximum there.", "The values leave out spin–orbit coupling."], "caution": "The crystal's structure or ground state is in some doubt; see the notes after the results.", "structure": {"cell": {"a": 3.285, "c": 6.692}, "sites": [["Sc", "1a", 0, 0, 0], ["Hf", "1a", 0, 0, 0.4936], ["Zn", "1b", 0.5, 0.5, 0.2466], ["Ga", "1b", 0.5, 0.5, 0.7486]], "relaxed_in": "r²SCAN", "starting_structure": "a calculated one from the Alexandria database"}, "values": {"mean_charges_e": {"Sc": 1.39, "Hf": 1.01, "Zn": -1.12, "Ga": -1.28}, "mean_basin_volumes_Å3": {"Sc": 11.9, "Hf": 17.1, "Zn": 20.5, "Ga": 22.6}}, "ground_state": {"method": "r²SCAN", "program": "our DFT code", "energy_above_hull_meV_per_atom": 82, "magnetic_order": "ferromagnetic", "kind_of_order_is_decided_in_this_method": false}, "notes_on_the_results": {"notes": ["The remaining notes are on the crystal's structure and ground state.", "The magnetic order is undecided, since the lowest states are too close to rank with confidence. DFT often gives a metal weak moments that the real one lacks, so this one's may not be real."]}, "run_times": {"this_property": ["Our DFT code, r²SCAN single point with Bader charges (4 atoms, 2,744 k-points, spin-polarised): 1.7 min on 4 vCPUs (Intel Xeon)."]}}